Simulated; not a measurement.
{"formula": "MgTiIrPt", "space_group": "I-4m2", "property": "relaxed structure and formation energy", "method": {"name": "r²SCAN", "program": "our DFT code", "known_error": "On alloys and other crystals with few anions or none in our tests, it missed measured formation enthalpies by 0.05 eV per atom and volumes by 1.5% on average. Its competing phases and elements may have used any of our builds. Put on one zero, their energies agreed within 0.13 meV per atom in nine of ten, but about one magnetic run in fifty ended in another state."}, "notes": ["A learned potential took the relaxation's first steps, and DFT finished it. No distortion of lower symmetry was looked for, except any that an order of spins or orbitals brings, so the crystal may be unstable against one.", "The values with spin–orbit coupling rest on a further run, with no atom moved. All the others leave it out. In our tests on six compounds, our DFT code and VASP differed by 0.01 eV per atom on average in the coupling's effect on the formation energy.", "The hull is built from a list of measured and predicted phases of these elements, in the same method. Most of those were relaxed by a learned potential and then loosely by DFT, which in a few left the potential's cell as it was.", "In our tests the cohesive energies of 22 transition metals missed by 0.4 eV per atom on average, and a compound carries its elements' errors in proportion.", "The states at the Fermi level are averaged over about 0.1 eV.", "The formation energy is relative to hcp Mg, ω-Ti (lower in r²SCAN than its usual form), fcc Ir and fcc Pt.", "Our list of phases has no other structure of this formula, so none was compared."], "values": {"formation_energy_eV_per_atom": -0.885, "energy_above_hull_meV_per_atom": 50, "cohesive_energy_eV_per_atom": 5.68, "band_gap_eV": 0.0, "states_at_fermi_level_per_eV_per_atom": 0.27, "unenhanced_sommerfeld_coefficient_mJ_per_K2_per_mol_of_atoms": 0.63, "density_g_per_cm3": 12.71, "volume_Å3_per_atom": 15.01, "magnetic_order": "none", "formation_energy_with_spin_orbit_eV_per_atom": -0.866, "band_gap_with_spin_orbit_eV": 0.0, "states_at_fermi_level_with_spin_orbit_per_eV_per_atom": 0.28, "dimensions_of_bonding": 3, "is_polar": false, "nearest_neighbours_Å": {"Mg–Ir": 2.71, "Mg–Pt": 2.71, "Ti–Ir": 2.71}, "neighbours": {"Mg": "4 Ir at 2.71 Å, 4 Pt at 2.71 Å and 4 Ti at 2.95 Å [cuboctahedron]", "Ti": "4 Ir at 2.71 Å, 4 Pt at 2.71 Å and 4 Mg at 2.95 Å [cuboctahedron]", "Ir": "4 Mg at 2.71 Å, 4 Ti at 2.71 Å and 4 Pt at 2.95 Å [cuboctahedron]", "Pt": "4 Mg at 2.71 Å, 4 Ti at 2.71 Å and 4 Ir at 2.95 Å [cuboctahedron]"}, "lowest_mixture_of_other_formulas": [{"formula": "TiIr", "space_group": "Cmmm", "share_of_atoms": 0.5, "formation_energy_eV_per_atom": -0.957, "structure_is_from": "OQMD"}, {"formula": "MgPt", "space_group": "P4/mmm", "share_of_atoms": 0.5, "formation_energy_eV_per_atom": -0.912, "structure_is_by_analogy": true}], "energy_above_that_mixture_meV_per_atom": 50}, "structure": {"cell": {"a": 4.167, "c": 6.915}, "sites": [["Mg", "2a", 0, 0, 0], ["Ti", "2b", 0, 0, 0.5], ["Ir", "2c", 0, 0.5, 0.25], ["Pt", "2d", 0, 0.5, 0.75]], "relaxed_in": "r²SCAN", "before_relaxation": {"source": "a calculated one from the Alexandria database", "space_group": "I-4m2", "cell": {"a": 4.194, "c": 6.968}, "sites": [["Mg", "2a", 0, 0, 0], ["Ti", "2b", 0, 0, 0.5], ["Ir", "2c", 0, 0.5, 0.25], ["Pt", "2d", 0, 0.5, 0.75]]}}, "notes_on_the_results": {"notes": ["No lower state came from starting with parallel or opposed spins."]}, "run_times": {"relaxation_and_ground_state": ["The learned potential PET-MAD, first guess at the structure, which DFT may not use (4 atoms): 13 s on 4 vCPUs (AMD EPYC).", "Our DFT code, r²SCAN single point, 8 runs: from 6 s (4 atoms, 600 k-points, light settings) to 38 s (8 atoms, 300 k-points, spin-polarised, light settings) on 4 vCPUs (AMD EPYC), summing to 1.9 min.", "Our DFT code, r²SCAN relaxation (4 atoms, 600 k-points, 5 steps): 12 s on 4 vCPUs (AMD EPYC).", "Our DFT code, r²SCAN relaxation (4 atoms, 3,456 k-points, 5 steps): 13 s on 16 vCPUs (AMD EPYC).", "Our DFT code, r²SCAN single point with band energies (4 atoms, 800 k-points, bands at 301 k-points): 15 s on 4 vCPUs (AMD EPYC).", "Our DFT code, r²SCAN single point with density of states (4 atoms, 14×14×14 k-mesh): 22 s on 4 vCPUs (AMD EPYC).", "Our DFT code, r²SCAN+SOC single point with density of states (4 atoms, 14×14×14 k-mesh): 26 s on 16 vCPUs (AMD EPYC).", "Together these used 22 vCPU-minutes."]}}